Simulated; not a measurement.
{"formula": "Cr3Ge", "space_group": "Pm-3n", "property": "dilute substitutional solute", "of": {"solute": "P"}, "method": {"name": "r²SCAN supercell, relaxed in a fixed cell and corrected for its strain", "program": "our DFT code", "known_error": "In pure non-magnetic metals, plain r²SCAN missed 22 measured heats of solution by 0.13 eV on average and up to 0.5, 32 changes of volume by 0.6 Å³ and up to 3.8, with transition metals' the worst, and 18 bindings with a vacancy by 0.07 eV and up to 0.2, and all three heats at saturation were 0.3 to 0.7 eV too high; no compound was checked; no magnet was checked in this functional."}, "notes": ["One atom of P took the place of one of Ge or Cr in an antiferromagnetic supercell of 64 atoms that repeats every 9.4 Å, and the atoms were relaxed in the fixed cell. Each of two unlike sites was calculated.", "The remaining notes are on the crystal's structure and ground state.", "r²SCAN puts the magnetic metals Cr, Fe and Co too low in energy beside many of their compounds, so one that has been made can seem unstable, most of all where that element is among its competing phases.", "r²SCAN can give a metal moments that are too large, or that the real one lacks, and can choose the wrong order."], "caution": "The crystal's structure or ground state is in some doubt; see the notes after the results.", "values": {"replaces": "Ge", "heat_of_solution_from_its_element_eV": -0.58, "chemical_potential_of_the_replaced_atom_for_that_heat_from_its_element_eV": -0.03, "heat_of_solution_at_saturation_eV": 0.64, "change_of_volume_Å3_per_solute_atom": -10.3}, "structure": {"cell": {"a": 4.676}, "sites": [["Cr", "6c", 0.25, 0, 0.5], ["Ge", "2a", 0, 0, 0]], "relaxed_in": "r²SCAN", "starting_structure": "a calculated one from the Materials Project"}, "ground_state": {"method": "r²SCAN", "program": "our DFT code", "energy_above_hull_meV_per_atom": 37, "magnetic_order": "antiferromagnetic"}, "repeats": [{"of": "a solute", "report": ["P as a solute, by VASP in r²SCAN, with the atoms where our DFT code left them, and our DFT code's values in brackets: its heat of solution is −0.57 eV (−0.58), its heat at saturation is 0.64 eV (0.64) and it changes the volume by −10.7 Å³ (−10.3).", "Only the sites that gave those values were repeated. The repeat keeps the first calculation's atoms and supercell, so it doesn't show whether a lower form was missed, or test the supercell's size. It takes the first calculation's corrections for finer k-points and for the cell's swelling, its bulk modulus, and its chemical potentials as counted from the elements."], "run_times": {"this_calculation": ["Our DFT code, r²SCAN single point (8 atoms, 6×6×6 k-mesh, spin-polarised): 12 s on 4 vCPUs (AMD EPYC)."]}}], "notes_on_the_results": {"notes": ["Its heat of solution on Ge is −0.58 eV, counted from black P (space group Cmce; measured enthalpies usually start from red P or else from white P, which lies higher), so dissolving it gives off heat. By these energies the host lies above a mixture of other phases, and so can't grow in equilibrium. The conditions that those would set stand in for its growth, with a chemical potential, counted from the element at 0 K, of −0.03 eV for Ge. The heat would be 0.55 eV on Cr. At saturation the heat on Ge is 0.64 eV, with chemical potentials, counted from the elements at 0 K, of −1.22 eV for P and −0.03 eV for Ge, in equilibrium with elemental Cr, solid Cr₅Ge₃ from the Materials Project and solid Cr₂P from the Materials Project. The higher the heat at saturation, the less dissolves. The host lies 37 meV per atom above its competing phases of other formulas, and is taken as level with them for the chemical potentials, which is a convention: setting them by the host and some of those phases could move a heat by many times that much.", "With the P on Ge, relaxing moves the nearest atoms: 12 Cr by 0.05 Å inwards. The P stays on the site, and as nearest neighbours has 12 Cr at 2.55 to 2.59 Å. By the cell's stress and the host's bulk modulus, each atom of P would shrink the crystal by 10.3 Å³, or 80% of a mean atom's volume. For the fixed cell's strain, 0.02 eV has been taken off its energy there. For a large misfit, larger cells changed the heats by up to 0.2 eV in our three tests, and may change them by more. The P has next to no moment.", "On Cr the P would change the volume by +10.5 Å³, ends 0.50 Å off the site, and has 4 Cr at 2.27 to 2.46 Å and 2 Ge at 2.52 Å.", "No site between the atoms was calculated. Each cell was relaxed again after the P had been pushed 0.3 Å off its place, so that no symmetry could hold it. That gained no more than 0.02 eV. A lower form may still have been missed. Zero-point motion and the entropy of vibrations are left out.", "The remaining notes are on the crystal's structure and ground state.", "In its magnetic order, a distortion strains the crystal by up to 0.8% and shifts atoms by up to 0.01 Å, which is averaged out in the structure that is given."]}, "run_times": {"this_property": ["Our DFT code, r²SCAN single point (8 atoms, 1,568 k-points, spin-polarised): 25 s on 16 vCPUs (AMD EPYC).", "Our DFT code, r²SCAN single point, 4 runs (spin-polarised): from 20 s (8 atoms, 1,568 k-points) to 8.3 min (64 atoms, 196 k-points) on 16 vCPUs (AMD EPYC), summing to 13 min.", "Our DFT code, r²SCAN relaxation in a fixed cell, 6 runs (64 atoms, 3×3×3 k-mesh, spin-polarised): from 81 s (4 steps) to 7.6 min (6 steps) on 16 vCPUs (AMD EPYC), summing to 22 min.", "Its runs, timed or not, include those on the perfect crystal, but not any shared ones behind its elements' energies and its competing phases."]}}